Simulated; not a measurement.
{"property": "how strain changes a point defect's energies", "host": "fluorite-type NiSi2", "formula": "NiSi2", "defect": "Nb on a site of Ni", "symbol": "Nb_Ni", "method": "Plane-wave PAW DFT, in a supercell of 96 sites with 6×6×6 k-points, Methfessel–Paxton smearing of 0.2 eV and the defect's own symmetry, at 0 K and without vibrations, dispersion or spin–orbit coupling. It started on that site and was rattled and relaxed, and no other site was searched. PBEsol relaxed the atoms to 0.005 eV/Å without strain, and to 0.01 at each strain of the series. r²SCAN and RPBE each moved the atoms again, without strain. Each method has its own lattice and elastic constants, and its cutoff's middle is 390 eV in PBEsol, 570 eV in r²SCAN and 390 eV in RPBE. Each relaxed cell was searched for lower electronic states of that symmetry. A strained one starts from the unstrained structure and magnetic order, so another form may come lower under strain. Dipoles come from the stress less the perfect supercell's, averaged over the defect's own symmetry.", "known_error": "On about 4×4×4 k-points the main method (PBEsol, or RPBE in Fe, Co and Ni) missed 63 measured volumes of solutes and vacancies in elemental metals by just over 25% of their mean size on average, with every clear sign right, which narrowly fails a mark that was set beforehand. It was worst in iron and for both vacancies that were checked, whose contractions came out about twice the measured ones. No compound was checked. The series' departures from straight lines depend on the k-mesh, and are unsure.", "definitions": "Strain and stress are positive in tension. The conventional cell's a lies along x and its b in the plane of x and y, and tensors are listed as xx, yy, zz, yz, xz and xy. The elastic dipole is minus the formation energy's slope in the strain, with the atoms' chemical potentials fixed. The relaxation volume is that energy's slope in the pressure, where 1 Å³ is 6.24 meV/GPa. It's the crystal's change of volume at a fixed number of sites. An atom's listed neighbours are only its nearest, and may leave out bonds that are over about a tenth longer. Under biaxial strain the crystal is a film on the named plane with a free face, and under uniaxial stress a bar along the named direction with free sides, both by linear elasticity.", "notes": [], "host_crystal": {"space_group": "Fm-3m", "a_b_c_Å": {"PBEsol": [5.39, 5.39, 5.39], "r²SCAN": [5.386, 5.386, 5.386], "RPBE": [5.479, 5.479, 5.479]}, "volume_per_atom_Å3": {"PBEsol": 13.05, "r²SCAN": 13.02, "RPBE": 13.7}, "bulk_modulus_GPa": {"PBEsol": 160, "r²SCAN": 162, "RPBE": 138}, "elastic_constants_in_PBEsol_GPa": {"C11": 198, "C12": 141, "C44": 81}}, "structure_in_PBEsol": {"point_group_within_0.04_Å": "m-3m", "in_words": "One Nb has 8 Si at 2.48 Å, and lies on a site of Ni, which in the perfect crystal has 8 neighbours at a mean 2.33 Å.", "nearest_atoms_Å": ["Nb 0.00 0.00 0.00", "Si 1.44 1.44 1.44", "Si -1.44 1.44 -1.44", "Si -1.44 -1.44 1.44", "Si -1.44 -1.44 -1.44", "Si 1.44 1.44 -1.44", "Si 1.44 -1.44 1.44", "Si 1.44 -1.44 -1.44", "Si -1.44 1.44 1.44"]}, "change_in_the_cell's_moment_μB": {"PBEsol": 0.0, "r²SCAN": 1.0, "RPBE": 0.0}, "guest's_moment_μB": {"PBEsol": 0.0, "r²SCAN": 0.5, "RPBE": 0.0}, "Bader_charges_and_volumes_in_PBEsol": "Nb +0.35 e and 15.1 Å³; the perfect host's Ni -0.98 e and 13.4 Å³; the perfect host's Si +0.49 e and 12.9 Å³", "elastic_dipole_eV": {"PBEsol": [13.2, 13.2, 13.2, 0.0, 0.0, 0.0], "r²SCAN": [16.2, 16.2, 16.2, 0.0, 0.0, 0.0], "RPBE": [12.2, 12.2, 12.2, 0.0, 0.0, 0.0]}, "relaxation_volume_Å3": {"PBEsol": 13.2, "r²SCAN": 16.0, "RPBE": 14.2}, "slopes_of_the_formation_energy": {"meV_per_%_of_biaxial_strain": {"(0 0 1)": {"PBEsol": -76, "r²SCAN": -99, "RPBE": -71}}, "meV_per_%_of_strain_under_uniaxial_stress": {"[1 0 0]": {"PBEsol": -22, "r²SCAN": -29, "RPBE": -21}}}, "agreement_of_the_methods": "Each of the defect's volumes and slopes has 3 methods. Of the 3 that aren't close to zero, they agree on every sign, and their range is a median 28% of the largest size.", "series_in_PBEsol": {"hydrostatic_pressure": {"volume_change_%": [-1.5, 0.0, 1.5], "pressure_GPa": [2.49, 0.0, -2.32], "defect": {"change_in_formation_energy_meV": [202, 0, -194], "mean_distance_from_Nb_to_its_8_nearest_Si_Å": [2.47, 2.485, 2.5]}}, "biaxial_strain_on_(0 0 1)": {"strain_%": [-2.0, -1.0, 0.0, 1.0, 2.0], "stress_GPa": [-3.0, -1.44, 0.0, 1.37, 2.76], "volume_change_per_unit_strain": 0.57, "defect": {"change_in_formation_energy_meV": [211, 97, 0, -57, -101], "mean_distance_from_Nb_to_its_8_nearest_Si_Å": [2.476, 2.479, 2.485, 2.492, 2.5]}}, "uniaxial_stress_along_[1 0 0]": {"strain_%": [-1.0, 0.0, 1.0], "stress_GPa": [-0.8, 0.0, 0.81], "volume_change_per_unit_strain": 0.17, "defect": {"change_in_formation_energy_meV": [30, 0, -15], "mean_distance_from_Nb_to_its_8_nearest_Si_Å": [2.483, 2.485, 2.487]}}}, "run_times": ["PBEsol relaxation, in the DFT code (96 atoms): 32 s on 16 vCPUs (AMD EPYC).", "PBEsol relaxation and search for lower states of the perfect supercell, in the DFT code (96 atoms): 55 s on 16 vCPUs (AMD EPYC).", "PBEsol relaxation and search for lower states, in the DFT code (96 atoms): 93 s on 16 vCPUs (AMD EPYC).", "PBEsol relaxations and searches for lower states under strain of the perfect supercell, in the DFT code, 3 runs (96 atoms): 97 to 246 s each on 16 vCPUs (AMD EPYC).", "PBEsol relaxations and searches for lower states under strain, in the DFT code, 3 runs (96 atoms): 397 to 1,329 s each on 16 vCPUs (Intel Xeon).", "r²SCAN relaxation and search for lower states of the perfect supercell, in the DFT code (96 atoms): 91 s on 16 vCPUs (AMD EPYC).", "r²SCAN relaxation and search for lower states, in the DFT code (96 atoms): 747 s on 16 vCPUs (Intel Xeon).", "RPBE relaxation and search for lower states of the perfect supercell, in the DFT code (96 atoms): 55 s on 16 vCPUs (AMD EPYC).", "RPBE relaxation and search for lower states, in the DFT code (96 atoms): 141 s on 16 vCPUs (AMD EPYC)."]}